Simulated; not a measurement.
{"film": "amorphous SiO₂ of low density", "guest": "Bi", "method": "Plane-wave PAW DFT in our DFT code, at Γ, in fixed periodic cells with one added atom of the guest. Many starts were proposed by a learned potential, and r²SCAN found every structure here, with a cutoff of 330 eV, coarse grids and a held total spin. Energies are single points at those structures, with a free spin and the program's search for lower electronic states, in r²SCAN, r²SCAN+rVV10 and PBEsol at 570 eV, and in HSE06 and DD-PBE0 at 510 eV. (The cutoffs are smooth, and the program's warnings quote their upper ends, 10% higher.) Another method may prefer another site, spin or path than r²SCAN's. DD-PBE0 is PBE0 with 1/ε∞ of exact exchange, here 0.51. A full shell with a wide gap was tested for a magnetic state only in r²SCAN. There is no spin–orbit coupling, and no thermal or zero-point term. A cell's highest filled and lowest empty Kohn–Sham levels are given where they lie at the guest, shifted for its images, which can put them outside the gap.", "cells": "The film is modelled by 5 periodic cells, with no surface, which were chosen from 12 for a low energy and a wide gap. Each was built from chosen groups, with no dangling bond, by Wooten, Winer and Weaire's bond switching on our own rough springs, at a chosen 1.8 g/cm³, so its chemistry is assumed, and a deposited film has more defects. The learned potential PET-MAD-S 1.6 then relaxed each, with or without a brief anneal, and kept whichever of 60 or more local disturbances lowered it, and r²SCAN+rVV10 relaxed it to zero stress. This record uses 2 of them.", "check_against_measurements": "We found no measured energy of solution or charge level to check these against. Ten ions' bonds in silica, two silicate glasses and As₂Se₃ were a mean of 3.7% from those in X-ray absorption, and mostly too long, which missed our mark of 3%. The measured ions have compensating charges nearby, which these lack, and six are in a glass of another composition.", "known_errors": "Cells scatter by a median 0.14 eV, and in 10 trials another seed's first search moved the stablest energy by a mean of 0.15 eV (each about 6% of a typical one), and at worst by 0.65 eV. In cells four times as large, 9 energies at charge +1 moved by a mean of 0.02 eV (about 1%), 16 at +2 by 0.10 eV (2%), and 10 at higher charges by 0.25 eV (5%), and at worst by 0.53 eV. About a tenth of charged sites have a potential that is centred away from the guest, and can be further off. VASP's r²SCAN, at the same structures, differed from 21 energies of solution by a mean of 0.04 eV (1.5%). A search twice as hard found a site over 0.1 eV lower for 16 of 81 charges, and ended that much higher for 3. Real films have rarer and deeper sites, and other defects, than a few small cells do, and their density may differ.", "film_alone": {"atoms_in_a_cell": {"Si": 36, "O": 72}, "density_g_per_cm3": 1.97, "r²SCAN_permittivity_at_Γ_as_a_median_of_three_cells": {"static": 3.31, "optical": 1.98}, "gap_at_Γ_eV": {"r²SCAN": 6.48, "r²SCAN+rVV10": 6.36, "PBEsol": 5.73, "HSE06": 7.53, "DD-PBE0": 10.99}}, "definitions": "An energy of solution is that of moving one atom from its own crystal (rhombohedral Bi, relaxed in each semilocal method on a dense mesh), or from the vacuum, to the lowest site found in a cell. Any electrons go to or from the middle of that method's gap. A real contact sets another Fermi level, and each eV higher adds the charge × 1 eV, so a negative energy needn't mean that the metal dissolves. A charge is the whole cell's, and needn't be the guest's oxidation state. Its images are corrected by Kumagai and Oba's scheme. Charges from −1 to +2 were tried. A learned potential relaxed over 100 starts in a cell, in its voids and its bonds, and at each charge r²SCAN relaxed the lowest few and some others. The guest replaces no atom, so a slow reaction with the film could end lower. A charge has values only if r²SCAN leaves no loose electron, hole or spin in the film in at least half of the cells, though the film's own bonds may take up or give a pair of electrons. A level under 0 or over the gap lies in a band. Two of the film's atoms count as bonded up to 0.33 Å over their covalent radii's sum, unless both are Si, Ge, B or P and they share two or more N, O or C neighbours. A bond is listed as broken or made only if their distance also changes by over 0.5 Å, and a metal's contacts with metals, Si or Ge aren't listed.", "stablest_charge_at_mid-gap": {"r²SCAN": "0", "r²SCAN+rVV10": "0", "PBEsol": "0", "HSE06": "0", "DD-PBE0": "+1"}, "its_mean_energy_of_solution_eV": {"from_its_crystal": {"r²SCAN": 2.16, "r²SCAN+rVV10": 2.15, "PBEsol": 2.85}, "from_the_free_atom": {"r²SCAN": -0.12, "r²SCAN+rVV10": -0.39, "PBEsol": -0.05, "HSE06": 0.03, "DD-PBE0": -0.19}}, "references'_moments_μB": {"the_free_atom": 3.0}, "mean_charge_levels_over_the_valence_edge_eV": {"r²SCAN": {"+2/+1": 1.2, "+1/0": 2.83, "0/−1": 5.51}, "r²SCAN+rVV10": {"+2/+1": 1.22, "+1/0": 2.91, "0/−1": 5.44}, "PBEsol": {"+2/+1": 1.22, "+1/0": 2.79, "0/−1": 4.66}, "HSE06": {"+2/+1": 2.02, "+1/0": 3.63, "0/−1": 6.39}, "DD-PBE0": {"+2/+1": 3.91, "+1/0": 5.73, "0/−1": 8.81}}, "methods_agree_on": {"the_stablest_charge": false, "the_sign_from_its_crystal": true, "the_sign_from_the_free_atom": false}, "by_charge": {"−1": {"mean_from_its_crystal_eV": {"r²SCAN": 4.44, "r²SCAN+rVV10": 4.41, "PBEsol": 4.65}, "mean_from_the_free_atom_eV": {"r²SCAN": 2.16, "r²SCAN+rVV10": 1.87, "PBEsol": 1.75, "HSE06": 2.65, "DD-PBE0": 3.36}, "r²SCAN_lowest_sites": {"cell 1": {"from_its_crystal_eV": 4.48, "charge_correction_in_that_eV": 0.44, "film's_bonds_changed": {"broken": {"Si–O": 1}}, "neighbours_Å": "O 2.24, Si 2.58", "guest's_Bader_charge_e": 0.19, "cell's_moment_μB": 0, "highest_filled_level": {"over_the_film's_valence_edge_eV": 5.77, "share_on_the_guest": 0.7}, "lowest_empty_level": {"over_the_film's_valence_edge_eV": 7.38, "share_on_the_guest": 0.4}, "atoms_within_3.6_Å_of_the_guest_xyz": "O -1.38 -1.40 1.07; Si -1.43 1.65 1.38; Si -1.06 -1.85 2.55; O 0.08 -0.96 3.29; O -1.27 3.15 0.67; O -3.03 1.15 1.32"}, "cell 2": {"from_its_crystal_eV": 4.4, "charge_correction_in_that_eV": 0.43, "film's_bonds_changed": "none", "neighbours_Å": "Si 2.72", "guest's_Bader_charge_e": -0.09, "cell's_moment_μB": 2.0, "guest's_Hirshfeld_moment_μB": 1.71, "highest_filled_level": {"over_the_film's_valence_edge_eV": 4.74, "share_on_the_guest": 0.78}, "lowest_empty_level": {"over_the_film's_valence_edge_eV": 6.27, "share_on_the_guest": 0.71}, "atoms_within_3.6_Å_of_the_guest_xyz": "Si -2.48 -1.10 0.04; O -1.61 -2.60 0.15; O -3.16 0.50 -0.17"}}}, "0": {"mean_from_its_crystal_eV": {"r²SCAN": 2.16, "r²SCAN+rVV10": 2.15, "PBEsol": 2.85}, "mean_from_the_free_atom_eV": {"r²SCAN": -0.12, "r²SCAN+rVV10": -0.39, "PBEsol": -0.05, "HSE06": 0.03, "DD-PBE0": 0.04}, "r²SCAN_lowest_sites": {"cell 1": {"from_its_crystal_eV": 2.18, "film's_bonds_changed": "none", "neighbours_Å": "none (the nearest is O at 4.08)", "guest's_Bader_charge_e": 0.05, "cell's_moment_μB": 3.0, "guest's_Hirshfeld_moment_μB": 2.81, "highest_filled_level": {"over_the_film's_valence_edge_eV": 3.09, "share_on_the_guest": 0.92}, "lowest_empty_level": {"over_the_film's_valence_edge_eV": 5.72, "share_on_the_guest": 0.84}}, "cell 2": {"from_its_crystal_eV": 2.15, "film's_bonds_changed": "none", "neighbours_Å": "none (the nearest is O at 3.67)", "guest's_Bader_charge_e": 0.09, "cell's_moment_μB": 3.0, "guest's_Hirshfeld_moment_μB": 2.67, "highest_filled_level": {"over_the_film's_valence_edge_eV": 3.03, "share_on_the_guest": 0.83}, "lowest_empty_level": {"over_the_film's_valence_edge_eV": 5.44, "share_on_the_guest": 0.79}}}}, "+1": {"mean_from_its_crystal_eV": {"r²SCAN": 2.57, "r²SCAN+rVV10": 2.43, "PBEsol": 2.92}, "mean_from_the_free_atom_eV": {"r²SCAN": 0.29, "r²SCAN+rVV10": -0.12, "PBEsol": 0.02, "HSE06": 0.16, "DD-PBE0": -0.19}, "r²SCAN_lowest_sites": {"cell 1": {"from_its_crystal_eV": 2.62, "charge_correction_in_that_eV": 0.42, "film's_bonds_changed": "none", "neighbours_Å": "O 2.45", "guest's_Bader_charge_e": 0.85, "cell's_moment_μB": 2.0, "guest's_Hirshfeld_moment_μB": 1.68, "highest_filled_level": {"over_the_film's_valence_edge_eV": 1.39, "share_on_the_guest": 0.73}, "lowest_empty_level": {"over_the_film's_valence_edge_eV": 3.28, "share_on_the_guest": 0.8}, "atoms_within_3.6_Å_of_the_guest_xyz": "O -2.01 1.24 -0.67; O 2.30 -1.55 0.64; O 2.10 -0.99 -1.83; O -1.46 2.36 1.54; O 2.00 0.19 2.48; Si -2.74 1.97 0.64; Si -2.79 0.56 -1.98; O -1.67 0.69 -3.11"}, "cell 2": {"from_its_crystal_eV": 2.52, "charge_correction_in_that_eV": 0.43, "film's_bonds_changed": "none", "neighbours_Å": "O 2.46, O 2.51", "guest's_Bader_charge_e": 0.84, "cell's_moment_μB": 2.0, "guest's_Hirshfeld_moment_μB": 1.72, "highest_filled_level": {"over_the_film's_valence_edge_eV": 0.96, "share_on_the_guest": 0.8}, "lowest_empty_level": {"over_the_film's_valence_edge_eV": 3.09, "share_on_the_guest": 0.77}, "atoms_within_3.6_Å_of_the_guest_xyz": "O 2.37 0.25 0.64; O -2.39 0.36 -0.66; O -1.39 1.94 -2.43; O 2.79 0.62 -1.85; O 1.50 1.38 2.79; Si -2.59 1.87 -1.38; Si 2.70 0.46 2.26; Si 3.52 0.05 -0.55"}}}, "+2": {"mean_from_its_crystal_eV": {"r²SCAN": 4.61, "r²SCAN+rVV10": 4.39, "PBEsol": 4.56}, "mean_from_the_free_atom_eV": {"r²SCAN": 2.33, "r²SCAN+rVV10": 1.84, "PBEsol": 1.66, "HSE06": 1.91, "DD-PBE0": 1.39}, "r²SCAN_lowest_sites": {"cell 1": {"from_its_crystal_eV": 4.59, "charge_correction_in_that_eV": 1.72, "film's_bonds_changed": "none", "neighbours_Å": "O 2.41, O 2.52, O 2.53", "guest's_Bader_charge_e": 1.52, "cell's_moment_μB": 1.0, "guest's_Hirshfeld_moment_μB": 0.87, "highest_filled_level": {"over_the_film's_valence_edge_eV": -0.91, "share_on_the_guest": 0.79}, "lowest_empty_level": {"over_the_film's_valence_edge_eV": 1.05, "share_on_the_guest": 0.79}, "atoms_within_3.6_Å_of_the_guest_xyz": "O -1.50 1.48 1.16; O 1.53 -0.05 2.00; O -2.20 0.73 -1.01; O 1.93 -1.98 0.49; O 1.64 -1.40 -1.95; Si -2.95 1.44 0.30; Si 2.70 -1.20 1.70; O 0.41 2.11 2.83; Si -1.20 1.94 2.74"}, "cell 2": {"from_its_crystal_eV": 4.63, "charge_correction_in_that_eV": 1.68, "film's_bonds_changed": "none", "neighbours_Å": "O 2.35, O 2.45, O 2.57, O 2.64", "guest's_Bader_charge_e": 1.52, "cell's_moment_μB": 1.0, "guest's_Hirshfeld_moment_μB": 0.82, "highest_filled_level": {"over_the_film's_valence_edge_eV": -0.75, "share_on_the_guest": 0.74}, "lowest_empty_level": {"over_the_film's_valence_edge_eV": 1.14, "share_on_the_guest": 0.73}, "atoms_within_3.6_Å_of_the_guest_xyz": "O 2.00 0.41 -1.15; O -0.49 -1.24 2.05; O -2.42 -0.23 0.84; O 1.85 -1.25 1.42; O -2.05 1.82 -0.64; Si -1.99 -0.67 2.38; Si 0.97 -1.47 2.80; Si 2.04 -0.27 -2.72; Si -3.20 1.15 0.35; Si 3.45 0.65 -0.28; O 3.12 1.33 1.10; O 0.68 0.04 -3.51"}}}}, "run_times": ["the guest's starting places, by geometry alone, 2 runs: 8 to 15 s each on 4 vCPUs (AMD EPYC 9755).", "relaxations with a learned potential, and not DFT, 16 runs (109 atoms): 2 to 19 s each on one shared H100.", "relaxations at each charge, in r²SCAN at the searches' cutoff, in our DFT code, 2 runs (109 atoms): 162 to 175 s each on one H100.", "single points in r²SCAN, then r²SCAN+rVV10, then PBEsol, with the search for lower states, in our DFT code, 10 runs (108 to 109 atoms): 68 to 522 s each on 8 vCPUs (AMD EPYC, AMD EPYC 9755, Intel Xeon).", "single points in HSE06, then DD-PBE0, with the search for lower states, in our DFT code, 2 runs (108 atoms): 13 to 14 s each on one H200.", "single points in HSE06, then DD-PBE0, with the search for lower states, in our DFT code, 8 runs (109 atoms): 22 to 58 s each on one H100.", "relaxations of the film with the guest taken out, in r²SCAN at the searches' cutoff, in our DFT code, 2 runs (108 atoms): 191 to 266 s each on 4 vCPUs (AMD EPYC 9755).", "the free atom in r²SCAN, in our DFT code (1 atoms): 50 s on 8 vCPUs (AMD EPYC).", "the free atom in r²SCAN+rVV10, in our DFT code (1 atoms): 84 s on 8 vCPUs (AMD EPYC).", "the free atom in PBEsol, in our DFT code (1 atoms): 26 s on 8 vCPUs (AMD EPYC).", "the free atom in HSE06, in our DFT code (1 atoms): 40 s on 8 vCPUs (AMD EPYC).", "the free atom in DD-PBE0, in our DFT code (1 atoms): 38 s on 8 vCPUs (AMD EPYC 9755).", "the guest's own crystal, relaxed in r²SCAN, in our DFT code (2 atoms): 26 s on 8 vCPUs (AMD EPYC).", "the guest's own crystal, relaxed in r²SCAN+rVV10, in our DFT code (2 atoms): 35 s on 8 vCPUs (AMD EPYC).", "the guest's own crystal, relaxed in PBEsol, in our DFT code (2 atoms): 16 s on 8 vCPUs (AMD EPYC)."]}